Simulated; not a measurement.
{"formula": "MnCo4Ga5", "space_group": "P4/mmm", "property": "magnetocrystalline anisotropy and orbital moments", "method": {"name": "r²SCAN with spin–orbit coupling, in the projected form, by second variation, summed by tetrahedra", "program": "dft", "known_error": "On 20 ferromagnetic metals in our tests, given their measured structures and orders, it had the measured easy direction for 16 and the anisotropy constant within a factor of two for 10, but another order can reverse its sign. r²SCAN has no unique form for spins that can tilt. On 60 random magnets with small cells, in the DFT code but with smearing, older PAW data and coarser k-meshes, the spin–orbit part in its multicollinear form, which we trust less, differed from the projected form's by a median of 21%, and had the other sign for 6. In the projected form, second variation came within 10% of self-consistent runs for 56 of the 58 of those that had both."}, "notes": ["The anisotropy is for 0 K, and includes the dipolar energy. We haven't tested the orbital moments against measurements.", "The remaining notes are on the crystal's structure and ground state.", "r²SCAN puts the magnetic metals Cr, Fe and Co too low in energy beside many of their compounds, so one that has been made can seem unstable, most of all where that element is among its competing phases.", "r²SCAN can give a metal moments that are too large, or that the real one lacks, and can choose the wrong order."], "values": {"anisotropy_constant_MJ_per_m3": -0.16, "anisotropy_energy_meV_per_magnetic_atom": -0.024, "easy_plane_at_right_angles_to": "c", "direction_is_clear_of_the_k_point_error": true, "orbital_moments_μB": {"spins along c": {"Mn": 0.022, "Co1": 0.028, "Co2": 0.026}, "spins along a": {"Mn": 0.011, "Co1": 0.041, "Co2": 0.032}}}, "structure": {"cell": {"a": 2.888, "c": 14.476}, "sites": [["Mn", "1a", 0, 0, 0], ["Co", "2g", 0, 0, 0.2092], ["Co", "2g", 0, 0, 0.4034], ["Ga", "1d", 0.5, 0.5, 0.5], ["Ga", "2h", 0.5, 0.5, 0.1142], ["Ga", "2h", 0.5, 0.5, 0.3069]], "relaxed_in": "r²SCAN", "starting_structure": "a calculated one from the Alexandria database"}, "ground_state": {"method": "r²SCAN", "program": "dft", "energy_above_hull_meV_per_atom": 33, "magnetic_order": "antiferromagnetic"}, "notes_on_the_results": {"notes": ["In the calculated order, spins are opposed in all of the Co2–Co2 pairs at 2.80 Å and in all of the Co1–Co2 pairs at 2.81 Å. An element's sites are numbered as they come in the structure. The real crystal's pattern can be another.", "Spin–orbit coupling is added to the collinear state by second variation. In r²SCAN the spin moments within atomic spheres are Mn ±3.19, Co1 ±0.86, Co2 ±0.73, Ga2 ±0.04 μB. The magnetic atoms are taken to be those of Mn, Co1 and Co2.", "The spins lie in the plane at right angles to c. Along c they cost 0.0237 meV per magnetic atom more, so K = −0.157 MJ/m³, to within about 0.006 from the k-points and how they are summed.", "In meV per magnetic atom, the energy along a less that along c is made of +0.0134 from spin–orbit coupling in second variation with smearing, −0.0017 from removing the smearing and −0.0354 from the dipolar fields between the atoms (without a sample's shape). Half the change in each element's spin–orbit energy is Mn +0.0210, Co −0.0187, Ga +0.0110. That splits what two elements cause together equally between them, and would add up to the first part if second order were exact.", "Orbital moments are means over a site's atoms, projected on orthogonalised (Löwdin) atomic orbitals, in second variation, and positive where parallel to the atom's spin.", "The dipolar part is summed over the spin density of the run without spin–orbit coupling. It leaves out each atom's field on itself, taking an atom to be all the points that lie nearest to it. With touching spheres as the atoms, it would be −0.0345 meV per magnetic atom, in place of −0.0354.", "In its projected form, r²SCAN sees the spin density only along the direction that is being tested, so a tilt of the spins away from that direction has no exchange field.", "The finest k-mesh has 1,296 points. The directions' energies are summed on it by tetrahedra, which have no smearing but converge more slowly with the k-mesh. The density, the spin and orbital moments and the elements' shares have a Gaussian smearing of 0.1 eV. The PAW data and the cutoff, of 561 eV, are the defaults of the DFT code."]}, "run_times": {"this_property": ["r²SCAN single point (20 atoms, 162 k-points, spin-polarised): 26 s on 8 vCPUs (Intel Xeon).", "NumPy and SciPy, dipolar sum over the spin density: 10 s on 8 vCPUs (Intel Xeon).", "r²SCAN single point with force-theorem magnetic anisotropy, continued from the converged state, 2 runs (20 atoms, 162 k-points, spin-polarised): 92 s and 4.7 min (1,296-point k-mesh for the non-self-consistent bands) on 8 vCPUs (Intel Xeon).", "Together these used 54 vCPU-minutes."]}}